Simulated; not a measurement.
{"formula": "SrSnO3", "space_group": "Pnma", "property": "point defect", "of": {"defect": "interstitial Sn"}, "method": {"name": "HSE06 supercell at one k-point, with the atoms held where r²SCAN left them after a search in PBEsol, and corrected for its size", "program": "VASP 6.6.1, with our DFT code for the band gap and the permittivities, and pydefect 0.10.1 for the correction", "known_error": "This sort of defect wasn't checked systematically, but donors' levels deeper than 0.1 eV were 0.3 eV from measured ones on average, and anion vacancies' 0.5 eV."}, "notes": ["Charges from +4 to 0 were calculated, in a supercell of 80 atoms whose images lie 11.4 Å apart. There, at one mean-value k-point, away from Γ, VASP relaxed 19 defect structures with PBEsol, and then, with r²SCAN, the best at each charge that the defect held. A relaxation stops, often at its first step in the second functional, once it is predicted to gain under 4 meV more in the first or 8 meV in the second, and that gain is counted. One that runs out of steps may have up to 50 meV left. The size correction (after Kumagai and Oba) uses a static permittivity of 14.5 to 17.0 by axis.", "VASP then ran HSE06 on four of the defect's structures and on the perfect cell, with the atoms held. Those are the states that were stable in r²SCAN or might become so, and the hybrid hasn't tested any other charge. The valence-band top is the perfect cell's highest level, moved by r²SCAN's step from its k-point to the true top, and the gap of 3.5 eV is HSE06's by our DFT code. These values leave out spin–orbit coupling, which hardly changes the ground state's gap.", "Only its likeliest places were calculated, so a lower one may have been missed. Only the nearest neighbours are listed, so longer bonds may be left out.", "The remaining notes are on the crystal's structure and ground state.", "The gap in r²SCAN is typically 20 to 30% too narrow, by our tests."], "caution": "Some of these results are doubtful; see the notes after them.", "structure": {"cell": {"a": 5.73, "b": 8.087, "c": 5.721}, "sites": [["Sr", "4c", 0.0268, 0.25, 0.4944], ["Sn", "4a", 0, 0, 0], ["O", "4c", 0.4865, 0.25, 0.5673], ["O", "8d", 0.2178, 0.5354, 0.7174]], "relaxed_in": "r²SCAN", "starting_structure": "a measured one from the Crystallography Open Database"}, "values": {"host_band_gap_eV": 3.53, "stable_charges": [4, 2, 1, 0], "further_charges_may_be_stable": true, "transition_levels": [{"charges": "+4/+2", "above_valence_band_eV": 2.2, "below_conduction_band_eV": 1.34}, {"charges": "+2/+1", "above_valence_band_eV": 3.46, "below_conduction_band_eV": 0.08, "kind": "shallow donor"}, {"charges": "+1/0", "above_valence_band_eV": 3.51, "below_conduction_band_eV": 0.02, "kind": "shallow donor"}]}, "ground_state": {"method": "r²SCAN", "program": "our DFT code", "energy_above_hull_meV_per_atom": 0, "magnetic_order": "none"}, "notes_on_the_results": {"notes": ["As the Fermi level rises through the gap, the defect's charge goes from +4 to +2, then +1, then 0. (+4/+2) lies 2.20 eV above the valence-band top and 1.34 eV below the conduction-band bottom. It takes more than one electron at once (negative U), and there the charge +3 lies 0.23 eV higher. (+2/+1) is shallow: no deeper state of its electron was found, and a hydrogen-like model with a calculated band mass of 0.36 free-electron masses binds it by roughly 0.078 eV. (+1/0) is shallow: no deeper state of its electron was found, and a hydrogen-like model with a calculated band mass of 0.36 free-electron masses binds it by roughly 0.02 eV. No negative state was found to be stable in the gap.", "Counting from the valence-band top, the study from r²SCAN's energies, in the same gap, has (+4/+2) at 2.20 eV; (+2/+1) shallow, about 0.078 eV from the conduction-band bottom by a hydrogen-like model; (+1/0) shallow, about 0.02 eV from the conduction-band bottom by a hydrogen-like model.", "At a charge of +2, it has 3 O at 2.11 to 2.17 Å, and one Sr atom has moved 1.3 Å away from it. At a charge of +4, it has 6 O at 2.01 to 2.16 Å, and one Sr atom has moved 1.1 Å away from it.", "In HSE06 some of the charge is in a band at a charge of +1, so that state is left out.", "At a charge of +4 at least one starting structure didn't settle, or rearranged the whole cell, and is left out. No run was made at a negative charge, since the search stops where PBEsol shows no level of the defect's own for more electrons, so such a state isn't ruled out. No search was made for a distortion that traps its electron on the host's atoms, and one so light is taken to stay free.", "These further numbers aren't settled. A state at a charge of +1 isn't counted, since some of the charge is in a band. If it is counted, then by HSE06's own states, at +4, +3, +2 and +1, (+2/+1) lies 0.24 eV inside the conduction band. The energy of so spread an electron depends on the cell. At its one k-point, the perfect crystal's lowest empty level lies 0.72 eV above the conduction-band bottom, and the electron gains up to 0.12 eV by exchange with itself.", "A shallow level's depth isn't the hybrid's own, since the model takes its mass and permittivity from the study in r²SCAN. HSE06 often makes so wide a gap too narrow, by a few tenths of an eV or, in the widest, by over 2 eV, so levels may lie further from one edge or both than is given, and one just inside the true gap may be missed."]}, "run_times": {"this_property": ["Our DFT code, r²SCAN single point (20 atoms, 36 k-points): 25 s on 4 vCPUs (Intel Xeon Platinum 8259CL).", "Our DFT code, HSE06 single point (20 atoms, 32 k-points): 49 s on 16 vCPUs (AMD EPYC).", "Our DFT code, r²SCAN single point with band energies (20 atoms, 64 k-points, bands at 4 k-points): 11 s on 16 vCPUs (AMD EPYC).", "Our DFT code, r²SCAN DFPT Γ-point phonons, permittivity and Born charges with their ground state (20 atoms, 72 k-points, further k-points of its own for the field's response): 73 s on 16 vCPUs (Intel Xeon).", "pydefect, finite-size charge corrections, 21 runs: 2 to 5 s each on 4 vCPUs, summing to 48 s.", "Its runs, timed or not, include those on the perfect crystal, and the semilocal search for the defect's structures."]}}